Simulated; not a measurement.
{"formula": "InGe6Se8", "space_group": "R-3", "property": "orbital make-up of the electronic states", "method": {"name": "r²SCAN+rVV10, with Löwdin's projections of the states", "program": "our DFT code", "known_error": "In our tests on 61 crystals, our DFT code and VASP agreed within 0.05 eV on a centre and 1 point on a share nine times in ten, but another choice of orbitals often changes a share by 10 to 60% of itself, and typically moves a centre by 0.1 eV, or by 0.3 for an early metal's d and 0.7 for a metal's p."}, "notes": ["Our DFT code projects the states on free atoms' orbitals, made orthogonal by Löwdin's method, and our own script averages over energy, so counts and shares are approximate.", "A shell's centre is the mean energy of the middle 80% of its filled states, over all its element's atoms, and its marks are the means around their 10% and 90% points. Its count includes its share of the bonds, so a formally empty shell has one too.", "Energies are from the Fermi level, and states are counted down to −17 eV. A shell may have gaps between its marks, so its centre is a mean and needn't be a level. Weight in a distant band can pull a mark far out, and the centre too.", "Densities of states are of both spins, and are converged to about 5%, except beside narrow peaks and in dips. Those at the Fermi level are averaged over about 0.1 eV, so beside a steep edge they take in its tail.", "The rest of the states lies in shells that aren't named, such as most elements' outer s, or in no orbital, as between the atoms.", "These states are calculated without spin–orbit coupling, which would split In 5p and Se 4p."], "structure": {"cell": {"a": 9.245, "c": 15.333}, "sites": [["In", "3a", 0, 0, 0], ["Ge", "18f", 0.0029, 0.2405, 0.3615], ["Se", "6c", 0, 0, 0.2798], ["Se", "18f", 0.0416, 0.7698, 0.0956]], "relaxed_in": "r²SCAN+rVV10", "starting_structure": "a calculated one from the Alexandria database"}, "values": {"filled_shells": {"In 5s": {"electrons_per_atom": 1.0, "centre_eV": -6.04, "lower_mark_eV": -12.2, "upper_mark_eV": -3.2}, "In 5p": {"electrons_per_atom": 1.6, "centre_eV": null, "lower_mark_eV": null, "upper_mark_eV": -1.7}, "Ge 4s": {"electrons_per_atom": 1.7, "centre_eV": -7.09, "lower_mark_eV": -11.8, "upper_mark_eV": -0.9}, "Ge 4p": {"electrons_per_atom": 2.1, "centre_eV": null, "lower_mark_eV": null, "upper_mark_eV": -0.9}, "Se 4p": {"electrons_per_atom": 4.3, "centre_eV": -2.8, "lower_mark_eV": -6.4, "upper_mark_eV": -0.8}}, "states_at_the_fermi_level_per_eV_per_atom": 0.38, "mean_states_per_eV_per_atom_in_ranges_from_the_fermi_level": {"−1.5 to 0 eV": 0.57, "−0.3 to 0 eV": 0.45, "0 to 0.3 eV": 0.22, "0 to 1.5 eV": 0.06}, "shares_at_the_fermi_level_percent": {"Se 4p": 59, "Ge 4s": 20, "Ge 4p": 18, "the rest": 3}, "states_at_the_fermi_level_per_eV_per_atom_of_its_element": {"In 5s": 0.017, "In 5p": 0.022, "Ge 4s": 0.18, "Ge 4p": 0.17, "Se 4p": 0.42}}, "ground_state": {"method": "r²SCAN+rVV10", "program": "our DFT code", "energy_above_hull_meV_per_atom": 117, "magnetic_order": "none"}, "notes_on_the_results": {"notes": ["Part of In 5p lies far down, among the s bands, which pull its lower mark down to −13.8 eV, and can pull its centre too, which comes out at −6.40 eV, so neither is given as a value.", "Part of Ge 4p lies far down, among the s bands, which pull its lower mark down to −12.2 eV, and can pull its centre too, which comes out at −3.97 eV, so neither is given as a value.", "Within 1.5 eV of the Fermi level the density of states, per eV and atom and averaged over about 0.1 eV, is highest (0.99) at −1.20 eV. It stays above half of that from −1.43 to −0.83 eV. Unaveraged, it is under 0.002, as in a gap or a very light band, from about +0.28 to +1.18 eV.", "The remaining notes are on the crystal's structure and ground state.", "The ground state's Fermi level lies about 0.3 eV below a gap of about 0.9 eV, with 1 hole between them for every 15 atoms."]}, "run_times": {"this_property": ["Our DFT code, r²SCAN+rVV10 single point with density of states (15 atoms, 5×5×5 k-mesh, 10×10×10 k-mesh for the density of states): 55 s on 16 vCPUs (AMD EPYC)."]}}